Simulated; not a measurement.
{"formula": "Sc5Cu4Al", "space_group": "P4/mmm", "property": "relaxed structure and formation energy", "method": {"name": "r²SCAN", "program": "dft", "known_error": "On alloys and other crystals with few anions or none in our tests, it missed measured formation enthalpies by 0.05 eV per atom and volumes by 1.5% on average. Its competing phases and elements may have used any of our builds. Put on one zero, their energies agreed within 0.13 meV per atom in nine of ten, but about one magnetic run in fifty ended in another state."}, "notes": ["A learned potential took the relaxation's first steps, and DFT finished it. No distortion of lower symmetry was looked for, except any that an order of spins or orbitals brings, so the crystal may be unstable against one.", "The hull is built from a list of measured and predicted phases of these elements, in the same method. Most of those were relaxed by a learned potential and then loosely by DFT, which in a few left the potential's cell as it was.", "In our tests the cohesive energies of 22 transition metals missed by 0.4 eV per atom on average, and a compound carries its elements' errors in proportion.", "The states at the Fermi level are averaged over about 0.1 eV.", "A label such as Sc1 counts that element's sites, in the structure's order.", "The formation energy is relative to hcp Sc (ferromagnetic in r²SCAN, unlike the real metal; the moments lower that metal by about 40 meV per Sc atom), fcc Cu and fcc Al.", "Our list of phases has no other structure of this formula, so none was compared."], "structure": {"cell": {"a": 3.237, "c": 16.653}, "sites": [["Sc", "1a", 0, 0, 0], ["Sc", "2g", 0, 0, 0.195], ["Sc", "2g", 0, 0, 0.3889], ["Cu", "2h", 0.5, 0.5, 0.096], ["Cu", "2h", 0.5, 0.5, 0.2944], ["Al", "1d", 0.5, 0.5, 0.5]], "relaxed_in": "r²SCAN", "before_relaxation": {"source": "a calculated one from the Alexandria database", "space_group": "P4/mmm", "cell": {"a": 3.25, "c": 16.8}, "sites": [["Sc", "1a", 0, 0, 0], ["Sc", "2g", 0, 0, 0.1958], ["Sc", "2g", 0, 0, 0.39], ["Cu", "2h", 0.5, 0.5, 0.0964], ["Cu", "2h", 0.5, 0.5, 0.2948], ["Al", "1d", 0.5, 0.5, 0.5]]}}, "values": {"formation_energy_eV_per_atom": -0.313, "energy_above_hull_meV_per_atom": 6, "cohesive_energy_eV_per_atom": 4.24, "band_gap_eV": 0.0, "states_at_fermi_level_per_eV_per_atom": 0.67, "unenhanced_sommerfeld_coefficient_mJ_per_K2_per_mol_of_atoms": 1.58, "density_g_per_cm3": 4.81, "volume_Å3_per_atom": 17.45, "magnetic_order": "none", "dimensions_of_bonding": 3, "is_polar": false, "nearest_neighbours_Å": {"Sc–Cu": 2.78, "Sc–Al": 2.94}, "neighbours": {"Sc1": "8 Cu at 2.79 Å and 6 Sc (4 at 3.24 and 2 at 3.25 Å)", "Sc2": "8 Cu (4 at 2.82 and 4 at 2.83 Å) and 6 Sc (1 at 3.23, 4 at 3.24 and 1 at 3.25 Å)", "Sc3": "4 Cu at 2.78 Å, 4 Al at 2.94 Å and 5 Sc (1 at 3.23 and 4 at 3.24 Å)", "Cu1": "8 Sc (4 at 2.79 and 4 at 2.82 Å) and 6 Cu (1 at 3.20, 4 at 3.24 and 1 at 3.30 Å)", "Cu2": "8 Sc (4 at 2.78 and 4 at 2.83 Å) and 5 Cu (4 at 3.24 and 1 at 3.30 Å)", "Al": "8 Sc at 2.94 Å and 4 Al at 3.24 Å"}, "shortest_distances_of_other_pairs_Å": {"Cu–Al": 3.42}, "lowest_mixture_of_other_formulas": [{"formula": "ScCu", "space_group": "Pm-3m", "share_of_atoms": 0.7, "formation_energy_eV_per_atom": -0.27, "structure_is_from": "the Materials Project"}, {"formula": "Sc2Al", "space_group": "P6_3/mmc", "share_of_atoms": 0.15, "formation_energy_eV_per_atom": -0.376, "structure_is_from": "the Materials Project"}, {"formula": "ScCuAl", "space_group": "P-62m", "share_of_atoms": 0.15, "formation_energy_eV_per_atom": -0.493, "structure_is_by_analogy": true}], "energy_above_that_mixture_meV_per_atom": 6}, "notes_on_the_results": {"notes": ["The relaxed crystal is itself among the listed phases, one from Alexandria.", "No lower state came from starting with parallel or opposed spins."]}, "run_times": {"relaxation_and_ground_state": ["The learned potential PET-MAD, first guess at the structure, which DFT may not use (10 atoms): 23 s on 4 vCPUs (AMD EPYC).", "r²SCAN single point, 10 runs (10 atoms): from 11 s (256 k-points, light settings) to 35 s (256 k-points, spin-polarised, light settings) on 4 vCPUs (Intel Xeon), summing to 3.6 min.", "r²SCAN single point, 2 runs (20 atoms, 128 k-points, spin-polarised, light settings): 17 to 22 s each on 16 vCPUs (Intel Xeon).", "r²SCAN relaxation, 2 runs (10 atoms, 4 steps): 11 s (256 k-points) and 31 s (484 k-points) on 16 vCPUs (Intel Xeon).", "r²SCAN single point with band energies (10 atoms, 288 k-points, bands at 141 k-points): 17 s on 16 vCPUs (Intel Xeon).", "Together these used 42 vCPU-minutes."]}}